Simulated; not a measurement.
{"formula": "SiS2", "space_group": "P2_1/c", "property": "point defect", "of": {"defect": "N on S's site", "site": ["S", "4e", 0.4054, 0.1372, 0.5843]}, "method": {"name": "HSE06 supercell at one k-point, with the atoms held where r²SCAN left them after a search in PBEsol, and corrected for its size", "program": "VASP 6.6.1, with our DFT code for the band gap and the permittivities, and pydefect 0.10.1 for the correction"}, "notes": ["Only the nearest neighbours are listed, so longer bonds may be left out.", "The remaining notes are on the crystal's structure and ground state.", "The gap in r²SCAN is typically 20 to 30% too narrow, by our tests."], "caution": "Some of these results are doubtful; see the notes after them.", "structure": {"cell": {"a": 7.39, "b": 7.52, "c": 15.081, "beta": 101.89}, "sites": [["Si", "4e", 0.0591, 0.1406, 0.3365], ["Si", "4e", 0.1966, 0.1294, 0.6645], ["Si", "4e", 0.3653, 0.1295, 0.0009], ["S", "4e", 0.0863, 0.611, 0.9036], ["S", "4e", 0.0894, 0.1276, 0.921], ["S", "4e", 0.2242, 0.6228, 0.2308], ["S", "4e", 0.2554, 0.1409, 0.2495], ["S", "4e", 0.4054, 0.1372, 0.5843], ["S", "4e", 0.4143, 0.6184, 0.5713]], "relaxed_in": "r²SCAN", "starting_structure": "a calculated one from the Materials Project"}, "values": {"host_band_gap_eV": 3.86, "stable_charges": [1, 0, -1], "transition_levels": [{"charges": "+1/0", "above_valence_band_eV": 1.09, "below_conduction_band_eV": 2.77}, {"charges": "0/-1", "above_valence_band_eV": 1.22, "below_conduction_band_eV": 2.64}]}, "ground_state": {"method": "r²SCAN", "program": "our DFT code", "energy_above_hull_meV_per_atom": 18, "magnetic_order": "none"}, "notes_on_the_results": {"notes": ["Charges from +1 to −1 were calculated, in a supercell of 72 atoms whose images lie 10.5 Å apart. There, at one mean-value k-point, away from Γ, VASP relaxed twelve defect structures with PBEsol, and then, with r²SCAN, the best at each charge that the defect held. A relaxation stops, often at its first step in the second functional, once it is predicted to gain under 4 meV more in the first or 8 meV in the second, and that gain is counted. One that runs out of steps may have up to 50 meV left. The size correction (after Kumagai and Oba) uses a static permittivity of 5.5 to 6.4 by axis. Of three sites it is on the one that is lowest at a charge of −1, by 0.68 and 0.69 eV in PBEsol. Its other charges were started only there, and on another site its levels may differ. Of the six sites that S has, only three were calculated.", "VASP then ran HSE06 on three of the defect's structures and on the perfect cell, with the atoms held. Those are the states that were stable in r²SCAN or might become so, and the hybrid hasn't tested any other charge. The valence-band top is the perfect cell's highest level, moved by r²SCAN's step from its k-point to the true top, and the gap of 3.9 eV is HSE06's by our DFT code.", "As the Fermi level rises through the gap, the defect's charge goes from +1 to 0, then −1. (+1/0) lies 1.09 eV above the valence-band top and 2.77 eV below the conduction-band bottom. (0/−1) lies 1.22 eV above the valence-band top and 2.64 eV below the conduction-band bottom.", "Counting from the valence-band top, the study from r²SCAN's energies, in the same gap, has (+1/0) at 0.87 eV; (0/−1) at 1.29 eV.", "At a charge of −1, it has 2 Si at 1.64 Å, where S had 2 Si at 2.15 Å, and lies 0.6 Å off the site. At a charge of 0, with one unpaired electron and 64% of the atoms' spin on one N, it has 2 Si at 1.68 Å, where S had 2 Si at 2.15 Å, and lies 0.9 Å off the site. At a charge of +1, it has 2 Si at 1.73 to 1.79 Å and 1 S at 1.78 Å, where S had 2 Si at 2.15 Å, and lies 1.4 Å off the site.", "The charge 0 is stable by only 0.06 eV, which is within this method's error, so it may not be stable at all. HSE06 often makes so wide a gap too narrow, by a few tenths of an eV or, in the widest, by over 2 eV, so levels may lie further from one edge or both than is given, and one just inside the true gap may be missed.", "The remaining notes are on the crystal's structure and ground state.", "The crystal lies 18 meV per atom above another structure of this formula, one built by analogy with a form of GeS₂, in space group P2_1/c too, whose strongest bonds, judged by their lengths, form layers.", "Another structure of this formula, a measured one (COD 1010272) in space group Ibam, whose strongest bonds, judged by their lengths, form chains, lies 16 meV per atom below the crystal."], "on_the_method": {"known_error": "Only two deep acceptors' levels were checked, which were 0.06 and 0.13 eV deeper than measured."}}, "run_times": {"this_property": ["Our DFT code, r²SCAN single point (36 atoms, 12 k-points): 10 s on 4 vCPUs (AMD EPYC).", "Our DFT code, HSE06 single point with band energies (36 atoms, 9 k-points, bands at 1 k-point): 1.7 min on 32 vCPUs (AMD EPYC).", "Our DFT code, r²SCAN single point with band energies (36 atoms, 24 k-points, bands at 4 k-points): 14 s on 16 vCPUs (AMD EPYC).", "Our DFT code, r²SCAN DFPT Γ-point phonons, permittivity and Born charges with their ground state (36 atoms, 12 k-points, further k-points of its own for the field's response): 2.0 min on 16 vCPUs (AMD EPYC).", "pydefect, finite-size charge corrections, 13 runs: 2 to 4 s each on 4 vCPUs (AMD EPYC), summing to 33 s.", "Its runs, timed or not, include those on the perfect crystal, and the semilocal search for the defect's structures."]}}